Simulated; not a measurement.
{"series": "On bare bixbyite In₂O₃(111), one In atom takes one HCOO after another", "what_changes": "their number", "about": "These values are gathered from the members' own records, and the series may have further members that aren't given here. A pair of members is compared in the methods that have both. The methods disagree on it if two put it in opposite orders, each by more than any stated margin, and it's otherwise too close to tell if one is within that margin. Signs are counted likewise. A percentage is null where the mean size is within the margin. Agreement between methods doesn't show that they're right.", "quantities": [{"quantity": "the energy to take up the last ligand from its acid, in eV", "methods_and_checks": ["A model of a step in thermal atomic layer etching. Materials and reagents are varied systematically, so this pair needn't be a known or workable etch. Each value is the energy of its equation's right side less the left, so a large positive one is a very unfavourable step. What isn't in square brackets is a gas. Each gas is the one written molecule, though some would condense or form dimers, as those of Al and Ga do strongly. Plane-wave PAW DFT, with no zero-point terms. Learned potentials proposed the structures, r²SCAN+rVV10 converged them, and any other method is a single point on those. RPBE has no dispersion term, so can put a state that dispersion binds, as it does a large adsorbed molecule, far too high. This sort missed our check against whether acetylacetone etches oxide powders continuously, a little or not at all, which tests only an order. Over 9 cases, the energy of an atom's whole removal from one flat face in r²SCAN+rVV10 put 7 of 20 like pairs (35%) in the measured order, where the mark was 75% and chance gives 50%. So these energies alone don't tell which oxides an acid etches. No other acid was tested. Split afterwards, 4 of 6 pairs of one valence were right, but only 3 of the other 14. The likely reason is that these energies lack the entropy of the gas that is used up, and so favour a metal that takes more ligands. With two or more ligands on the atom, one search alone can miss a far lower form. "], "members": [{"member": "1", "note": "[surface] + HCOOH → [In with 1 HCOO, 1 H]. By a learned potential, the surface with 1 HCOO on its In atom and 1 H on its O atoms is metastable by about 0.5 eV.", "r²SCAN+rVV10": -2.29, "HSE06-D3(BJ)": -2.19, "rev-vdW-DF2": -1.83, "RPBE": -1.09, "ωB97M-V": -2.33}, {"member": "2", "note": "[In with 1 HCOO, 1 H] + HCOOH → [In with 2 HCOO, 2 H]. With 2 HCOO, 1 of the surface's own O has changed site. That state's energy includes this, on which the methods can differ much. By a learned potential, the surface with 2 HCOO on its In atom and 2 H on its O atoms is metastable by about 0.8 eV.", "r²SCAN+rVV10": -1.53, "HSE06-D3(BJ)": -1.4, "rev-vdW-DF2": -1.16, "RPBE": -0.49, "ωB97M-V": -1.56}, {"member": "3", "note": "[In with 2 HCOO, 2 H] + HCOOH → [In with 3 HCOO, 3 H]. With 2 HCOO, 1 of the surface's own O has changed site. That state's energy includes this, on which the methods can differ much. With 3 HCOO, 2 of the surface's own O have changed site. That state's energy includes this, on which the methods can differ much. By a learned potential, the surface with 3 HCOO on its In atom and 3 H on its O atoms is metastable by about 1.1 eV.", "r²SCAN+rVV10": -1.34, "HSE06-D3(BJ)": -1.09, "rev-vdW-DF2": -0.93, "RPBE": 0.03, "ωB97M-V": -1.37}], "agreement": {"margin": 0.03, "all methods but RPBE": {"on_each_member's_sign": {"agree": 3, "disagree": 0}, "on_each_pair's_order": {"agree": 3, "disagree": 0}}, "all methods": {"on_each_member's_sign": {"agree": 2, "disagree": 0, "too_close_to_tell": 1}, "on_each_pair's_order": {"agree": 3, "disagree": 0}}, "HSE06-D3(BJ) against r²SCAN+rVV10": {"on_each_member's_sign": {"agree": 3, "disagree": 0}, "on_each_pair's_order": {"agree": 3, "disagree": 0}, "mean_difference": 0.16, "mean_absolute_difference_as_percent_of_the_mean_size": 9.3, "mean_absolute_difference_in_changes_between_members_as_percent_of_their_mean_size": 15.8}, "rev-vdW-DF2 against r²SCAN+rVV10": {"on_each_member's_sign": {"agree": 3, "disagree": 0}, "on_each_pair's_order": {"agree": 3, "disagree": 0}, "mean_difference": 0.413, "mean_absolute_difference_as_percent_of_the_mean_size": 24.0, "mean_absolute_difference_in_changes_between_members_as_percent_of_their_mean_size": 9.5}, "ωB97M-V against r²SCAN+rVV10": {"on_each_member's_sign": {"agree": 3, "disagree": 0}, "on_each_pair's_order": {"agree": 3, "disagree": 0}, "mean_difference": -0.0333, "mean_absolute_difference_as_percent_of_the_mean_size": 1.9, "mean_absolute_difference_in_changes_between_members_as_percent_of_their_mean_size": 1.1}, "RPBE against r²SCAN+rVV10": {"on_each_member's_sign": {"agree": 2, "disagree": 0, "too_close_to_tell": 1}, "on_each_pair's_order": {"agree": 3, "disagree": 0}, "mean_difference": 1.2, "mean_absolute_difference_as_percent_of_the_mean_size": 70.0, "mean_absolute_difference_in_changes_between_members_as_percent_of_their_mean_size": 34.7}}}]}